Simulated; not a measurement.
{"formula": "Fe4RhIr3", "space_group": "Pmmm", "property": "plasma frequency and Fermi velocity", "method": {"name": "r²SCAN", "program": "The DFT code and BoltzTraP2 26.3.1", "known_error": "In our tests on 28 metals, its plasma frequencies missed the measured ones by 13% in the median and were mostly too high, most of all in the magnets Fe and FeSn, at 1.7 and 2.6 times the measured."}, "notes": ["BoltzTraP2 interpolated the bands from 2944 irreducible k-points. The sums over the Fermi surface are at 300 K, without spin–orbit coupling. The plasma frequency is Drude's, unscreened. All electrons are taken to have one mean free path λ, which isn't calculated. Correlations that make electrons heavier are left out.", "These are the figures of the magnetic order that is given, and can change much with that order.", "The remaining notes are on the crystal's structure and ground state.", "r²SCAN puts the magnetic metals Cr, Fe and Co too low in energy beside many of their compounds, so one that has been made can seem unstable, most of all where that element is among its competing phases.", "r²SCAN can give a metal moments that are too large, or that the real one lacks, and can choose the wrong order."], "caution": "The crystal's structure or ground state is in some doubt; see the notes after the results.", "structure": {"cell": {"a": 2.994, "b": 4.221, "c": 8.439}, "sites": [["Fe", "1a", 0, 0, 0], ["Fe", "1c", 0, 0, 0.5], ["Fe", "2r", 0, 0.5, 0.2494], ["Rh", "1f", 0.5, 0.5, 0], ["Ir", "1h", 0.5, 0.5, 0.5], ["Ir", "2s", 0.5, 0, 0.2492]], "relaxed_in": "r²SCAN", "starting_structure": "a calculated one from the Alexandria database"}, "values": {"plasma_frequency_eV": 1.92, "rms_fermi_velocity_1e5_m_per_s": 2.78, "resistivity_times_mean_free_path_1e-16_ohm_m2": 44.6, "lowest_plasma_frequency_eV": 1.8, "highest_plasma_frequency_eV": 2.11, "resistivity_times_mean_free_path_along_best_axis_1e-16_ohm_m2": 32.7, "resistivity_times_mean_free_path_along_worst_axis_1e-16_ohm_m2": 55.9}, "ground_state": {"method": "r²SCAN", "program": "dft", "energy_above_hull_meV_per_atom": 3, "magnetic_order": "antiferromagnetic"}, "notes_on_the_results": {"notes": ["The plasma frequency is 2.11 eV along a, 1.83 along b and 1.80 along c, with a root mean square of 1.92. On their own k-mesh, these sums have 0.24 states per eV and atom at the Fermi level.", "The resistivity times λ is 32.7 × 10⁻¹⁶ Ω m² along a, 53.3 along b and 55.9 along c, with a harmonic mean of 44.6.", "The remaining notes are on the crystal's structure and ground state.", "The crystal's relaxation moved far from the starting structure."]}, "run_times": {"this_property": ["r²SCAN single point with band energies, 21 runs (16 atoms, 420 k-points, spin-polarised): from 29 s (bands at 276 k-points) to 3.9 min (bands at 320 k-points) on 16 vCPUs, summing to 20 min.", "BoltzTraP2, band interpolation and Boltzmann transport, 5 runs (16 atoms, 24 bands): from 8 s (69 irreducible k-points) to 83 s (2,944 irreducible k-points) on 4 vCPUs (Intel Xeon), summing to 2.3 min.", "Together these used 5.6 vCPU-hours."]}}